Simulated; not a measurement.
{"formula": "BiNiF6", "space_group": "P312", "property": "band gap", "method": {"name": "HSE06, without phonons or spin–orbit coupling", "program": "dft", "known_error": "In our tests on 44 magnetic insulators of 3d metals, HSE06 missed the measured gap, mostly an edge of absorption, by 0.7 eV on average, and was usually too wide."}, "notes": ["The least direct gap is taken within one spin.", "Spin–orbit coupling, which is left out, may narrow or close this gap.", "In our tests on 266 insulators with bismuth, it took 0.45 eV off the gap in the median, and up to 1.7.", "HSE06's band edges were sought on its k-mesh, at points where the ground state's bands lie at or near their edges, and where its own levels pointed to a narrower gap. So a place that symmetry doesn't fix is usually taken from those bands, and is only rough.", "HSE06 can hold up moments and open a false gap in a compound that is really a metal, as many with one d electron or a mixed valence are.", "HSE06 with spin–orbit coupling isn't set up here for magnets.", "Coordinates of k are in the reciprocal axes of the conventional cell.", "The remaining notes are on the crystal's structure and ground state.", "r²SCAN+U can choose the wrong magnetic order, or give one to a crystal that really has none."], "caution": "The crystal's structure or ground state is in some doubt; see the notes after the results.", "values": {"band_gap_eV": 0.23, "gap_type": "between opposite spins", "valence_top_at": "near k = (0.66, −0.33, 0.07)", "conduction_bottom_at": "Γ", "least_direct_gap_eV": 1.37, "least_direct_gap_at": "near k = (0, 0, 0.05)", "band_gap_with_spin_orbit_eV": null, "sizes_of_the_largest_moments_within_atomic_spheres_μB": {"Ni": 1.67, "Bi": 0.14}}, "structure": {"cell": {"a": 5.097, "c": 4.902}, "sites": [["Bi", "1a", 0, 0, 0], ["Ni", "1d", "1/3", "2/3", 0.5], ["F", "6l", 0.0245, 0.3524, 0.2611]], "relaxed_in": "r²SCAN+U (U = 2.4 eV on Ni)", "starting_structure": "a calculated one from the Alexandria database"}, "ground_state": {"method": "r²SCAN+U", "program": "dft", "energy_above_hull_meV_per_atom": 42, "band_gap_eV": 0.0, "band_gap_with_spin_orbit_eV": 0.0, "magnetic_order": "ferromagnetic"}, "notes_on_the_results": {"notes": ["The valence top is in the minority spin, and the conduction bottom in the other.", "The remaining notes are on the crystal's structure and ground state.", "The crystal comes out as a metal with its U, which suits insulators: a U favours moments, and an order of charges or orbitals that would open a gap can be missed."]}, "run_times": {"this_property": ["HSE06 single point with band energies, 3 runs (8 atoms, 150 k-points, bands at 5 k-points, spin-polarised): 58 s to 1.8 min each on 16 vCPUs (Intel Xeon), summing to 4.1 min.", "PBEsol+U single point, 2 runs (8 atoms, 3×3×3 k-mesh, spin-polarised): 5 to 6 s each on 4 vCPUs (Intel Xeon).", "PBEsol+U search for the lowest filling of the orbitals (8 atoms, 3×3×3 k-mesh, spin-polarised, light settings): 7 s on 4 vCPUs (Intel Xeon).", "Together these used 67 vCPU-minutes."]}}